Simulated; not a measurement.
{"formula": "EuCdGeSe4", "space_group": "Ama2", "property": "a calculation that gave no result", "of": "relaxed structure and ground state", "method": {"name": "r²SCAN", "program": "ABINIT 10.8.3", "in_general": "The crystal is relaxed with density functional theory in ABINIT, a plane-wave PAW code, using r²SCAN, a meta-GGA functional, with spin. DFT starts from a learned potential's guess (PET-MAD or PET-OMat) where that lies near the starting structure, and from the starting structure too where the guess goes far. A few collinear magnetic orders are tried wherever a moment survives, and the relaxation keeps the starting symmetry unless such an order lowers it. All this is at 0 K, for perfectly ordered crystals, without zero-point energy, spin–orbit coupling, a Hubbard U or long-range dispersion forces. ABINIT's PAW files are the JTH set, which was made with PBE."}, "notes": ["Its times may leave out other runs that it had begun."], "structure": {"relaxed_in": null, "starting_structure": "a measured one from the Crystallography Open Database", "before_relaxation": {"space_group": "Ama2", "cell": {"a": 10.752, "b": 10.627, "c": 6.674}, "sites": [["Eu", "4a", 0, 0, 0], ["Cd", "4b", 0.25, 0.1682, 0.4393], ["Ge", "4b", 0.25, 0.2798, 0.9868], ["Se", "4b", 0.25, 0.0885, 0.8016], ["Se", "4b", 0.25, 0.4365, 0.7431], ["Se", "8c", 0.0749, 0.2696, 0.2008]]}}, "notes_on_the_results": {"notes": ["The electrons did not reach self-consistency."]}, "run_times": {"this_calculation": ["The learned potential PET-OMat, first guess at the structure, which DFT may not use (14 atoms): 11 s on 4 vCPUs (AMD EPYC).", "ABINIT, r²SCAN single point, with its SCF unconverged, 2 runs (14 atoms, 18 k-points, spin-polarised, light settings): 2.6 to 3.8 h each on 16 vCPUs.", "ABINIT, check of an input that wasn't run, unfinished: 1 s on 16 vCPUs (Intel Xeon).", "Together these used 103 vCPU-hours."]}}